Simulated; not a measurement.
{"formula": "ScPd2Sn", "space_group": "Fm-3m", "property": "phonon spectrum", "method": {"name": "harmonic phonons by finite displacements in r²SCAN", "program": "The DFT code for the forces and phonopy 4.13 for the interpolation, with our own scripts for the force constants and sums", "known_error": "In our tests on crystals that r²SCAN makes metals without moments, the entropy at 298 K was typically 2% from the measured one and at worst 13% too low (13 crystals), the highest optical frequency at Γ, without any longitudinal shift, typically 4% and at worst 14% (14), and the zone's boundary wasn't tested."}, "notes": ["The force constants are from frozen waves at 6 distinct wavevectors, on a superlattice that is at least 13 Å across.", "The electrons are smeared by 0.15 eV, which weakens any anomaly that comes from the Fermi surface.", "The sums over the modes are given whether or not the crystal survives to each temperature, and leave out anharmonicity, thermal expansion and the electrons' part.", "The k-points can move a metal's low modes far: in our tests a denser mesh raised one by half in one metal, and made a large imaginary one real in another.", "An instability that the Fermi surface causes between the calculated wavevectors could be missed, as could a weak one to a uniform strain.", "The Debye temperature is that of a Debye spectrum with the same mean frequency, and can lie far from the usual one, which rests on the sound waves.", "The dispersion's lines are in the reciprocal axes of the conventional cell, and run from Γ up to the wave that doubles the primitive cell. A point with * is interpolated, which is least sure for the lowest branches, and can make a real mode imaginary.", "The values leave out spin–orbit coupling."], "structure": {"cell": {"a": 6.539}, "sites": [["Sc", "4a", 0, 0, 0], ["Pd", "8c", 0.25, 0.25, 0.25], ["Sn", "4b", 0.5, 0.5, 0.5]], "relaxed_in": "r²SCAN", "starting_structure": "a measured one from the Crystallography Open Database"}, "values": {"has_imaginary_modes": false, "highest_frequency_cm-1": 230, "optical_frequencies_at_gamma_cm-1": [71, 71, 71, 142, 142, 142, 207, 207, 207], "frequencies_at_zone_boundary_cm-1": {"X": [45, 45, 74, 92, 92, 103, 113, 132, 132, 211, 211, 230], "L": [56, 56, 66, 66, 84, 89, 147, 147, 148, 203, 203, 225]}, "dispersion_cm-1": {"(ζ, 0, 0)": {"ζ = 0": [0, 0, 0, 71, 71, 71, 142, 142, 142, 207, 207, 207], "ζ = 1/4*": [32, 32, 51, 67, 67, 75, 141, 141, 143, 206, 208, 208], "ζ = 1/2": [58, 58, 61, 61, 79, 85, 138, 138, 138, 210, 210, 211], "ζ = 3/4*": [49, 49, 77, 83, 83, 99, 123, 135, 135, 211, 211, 224], "ζ = 1": [45, 45, 74, 92, 92, 103, 113, 132, 132, 211, 211, 230]}, "(ζ, ζ, 0)": {"ζ = 0": [0, 0, 0, 71, 71, 71, 142, 142, 142, 207, 207, 207], "ζ = 1/4*": [22, 45, 65, 66, 76, 76, 139, 142, 143, 204, 209, 211], "ζ = 1/2": [33, 60, 64, 80, 82, 101, 129, 146, 147, 201, 216, 218], "ζ = 3/4*": [40, 73, 80, 80, 83, 89, 119, 139, 146, 208, 217, 227], "ζ = 1": [45, 45, 74, 92, 92, 103, 113, 132, 132, 211, 211, 230]}, "(ζ, ζ, ζ)": {"ζ = 0": [0, 0, 0, 71, 71, 71, 142, 142, 142, 207, 207, 207], "ζ = 1/8*": [20, 20, 52, 67, 72, 72, 142, 142, 142, 206, 206, 209], "ζ = 1/4*": [38, 38, 63, 71, 71, 91, 140, 143, 143, 205, 205, 214], "ζ = 3/8*": [51, 51, 68, 68, 70, 100, 144, 145, 145, 203, 203, 221], "ζ = 1/2": [56, 56, 66, 66, 84, 89, 147, 147, 148, 203, 203, 225]}}, "density_of_states": {"bin_width_cm-1": 20, "percent_of_modes": [0, 2, 13, 19, 15, 2, 12, 13, 0, 0, 19, 6]}, "mean_frequency_cm-1": 123, "mean_frequency_by_element_cm-1": {"Sc": 199, "Pd": 84, "Sn": 125}, "debye_temperature_of_the_mean_frequency_K": 236, "widest_gap_cm-1": 45, "branch_groups": [{"branches": 6, "range_cm-1": [0, 103], "kinetic_energy_percent": {"Pd": 86, "Sn": 12}}, {"branches": 3, "range_cm-1": [113, 156], "kinetic_energy_percent": {"Sn": 70, "Pd": 23}}, {"branches": 3, "range_cm-1": [201, 230], "kinetic_energy_percent": {"Sc": 88}}], "zero_point_energy_meV_per_atom": 22.9, "vibrational_free_energy_meV_per_atom": {"50 K": 22, "100 K": 15, "200 K": -11, "298 K": -49, "600 K": -209, "1000 K": -482}, "vibrational_entropy_J_per_K_mol_atoms": {"50 K": 6.9, "100 K": 17.5, "200 K": 32.3, "298 K": 41.7, "600 K": 58.8, "1000 K": 71.5}, "isochoric_heat_capacity_J_per_K_mol_atoms": {"50 K": 11.4, "100 K": 18.9, "200 K": 23.1, "298 K": 24.1, "600 K": 24.7, "1000 K": 24.9}, "isochoric_specific_heat_at_298_K_J_per_g_K": 0.256, "mean_on_site_force_constant_N_per_m": {"Sc": 109, "Pd": 52, "Sn": 122}, "rms_displacement_along_one_axis_at_298_K_Å": {"Sc": 0.088, "Pd": 0.122, "Sn": 0.09}, "rms_displacement_along_one_axis_at_0_K_Å": {"Sc": 0.046, "Pd": 0.047, "Sn": 0.037}}, "measured": ["Measured: Debye temperature 277 K (cubic L21 Heusler, ceramic, calorimetric, relaxation calorimetry)."], "ground_state": {"method": "r²SCAN", "program": "dft", "energy_above_hull_meV_per_atom": 0, "magnetic_order": "none"}, "notes_on_the_results": {"notes": ["The zone's boundary is listed only where a wave doubles the cell. The softest mode there has 78% of its kinetic energy on Pd and 20% on Sn, and moves the atoms mostly across the wavevector. Pd moves furthest."]}, "run_times": {"this_property": ["r²SCAN single point (4 atoms, 3,456 k-points): 11 s on 4 vCPUs (AMD EPYC).", "r²SCAN single point, 11 runs: from 36 s (4 atoms, 3,456 k-points) to 5.1 min (16 atoms, 864 k-points) on 16 vCPUs (AMD EPYC), summing to 22 min.", "phonopy, phonon spectrum and thermal properties from given force constants (4 atoms): 2 s on 4 vCPUs (AMD EPYC).", "phonopy, phonon density of states from given force constants (4 atoms): 1 s on 4 vCPUs (AMD EPYC).", "phonopy, phonon dispersion from given force constants (4 atoms): 2 s on 4 vCPUs (AMD EPYC).", "Together these used 5.9 vCPU-hours."]}}